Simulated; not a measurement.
{"formula": "CuMnIrO6", "space_group": "P-1", "property": "Bader charges", "method": {"name": "r²SCAN+U (U = 3 eV on Cu and 1.7 eV on Mn), with Bader's analysis of the density", "program": "our DFT code", "known_error": "In our tests on over 100 crystals, our DFT code's and VASP's mean charges of an element differed by 0.01 e in the median, and by about 0.3 e at most, in perchlorates, where our DFT code's match a calculation with all the electrons."}, "notes": ["Sites are numbered by element in the order of the structure's list, and are given only where an element's atoms differ by 0.05 e or more.", "A Bader charge is not an oxidation state: in a salt it's usually smaller, and in an alloy it also counts how the atoms share the space.", "Our own script averages the atoms' charges, and gives any maximum of the density on a bond between two like atoms of a non-metal or metalloid to those atoms.", "The values leave out spin–orbit coupling.", "The remaining notes are on the crystal's structure and ground state.", "With spin–orbit coupling a gap in r²SCAN+U is usually too narrow, so it needn't be nearer the real one than the gap without.", "The magnetic orders were compared without spin–orbit coupling, which is strong on Ir, and can change which is lowest.", "r²SCAN+U can choose the wrong magnetic order, or give one to a crystal that really has none.", "Where Cu is beyond divalent, the gap and the moments can be false: r²SCAN with a U gave both to LaCuO₃, whose films are paramagnetic metals (Wang et al., arXiv:2504.07369, 2025).", "With a U, an order of the d orbitals can distort a crystal far more than it really does."], "caution": "The crystal's structure or ground state is in some doubt; see the notes after the results.", "structure": {"cell": {"a": 4.903, "b": 4.91, "c": 8.828, "alpha": 93.15, "beta": 92.55, "gamma": 117.65}, "sites": [["Cu", "1a", 0, 0, 0], ["Cu", "1b", 0, 0, 0.5], ["Mn", "2i", 0.3292, 0.6697, 0.2497], ["Ir", "2i", 0.3345, 0.6673, 0.7489], ["O", "2i", 0.008, 0.6605, 0.8678], ["O", "2i", 0.0152, 0.6649, 0.3708], ["O", "2i", 0.3327, 0.9812, 0.1318], ["O", "2i", 0.3412, 0.9929, 0.6327], ["O", "2i", 0.3719, 0.382, 0.3656], ["O", "2i", 0.3826, 0.3773, 0.8652]], "relaxed_in": "r²SCAN+U (U = 3 eV on Cu and 1.7 eV on Mn)", "starting_structure": "a calculated one from the Alexandria database"}, "values": {"mean_charges_e": {"Cu": 1.33, "Mn": 2.01, "Ir": 2.25, "O": -0.93}, "charges_of_unlike_sites_e": {"O1": -0.96, "O2": -0.97, "O3": -0.97, "O4": -0.95, "O5": -0.87, "O6": -0.87}, "mean_basin_volumes_Å3": {"Cu": 9.4, "Mn": 6.5, "Ir": 10.6, "O": 11.2}}, "ground_state": {"method": "r²SCAN+U", "program": "our DFT code", "energy_above_hull_meV_per_atom": 65, "magnetic_order": "antiferromagnetic"}, "notes_on_the_results": {"notes": ["The remaining notes are on the crystal's structure and ground state.", "The crystal's structure is within 0.1 Å of space group C2/c.", "The crystal's relaxation began in space group P-31c with 18 atoms in the primitive cell, and didn't keep that symmetry.", "The ground state's band edges weren't searched for again with spin–orbit coupling, so its gap with that may be too wide.", "The crystal has moments on Ir, which has no U, and in our tests on such compounds the gap in r²SCAN+U was typically a third of HSE06's."]}, "run_times": {"this_property": ["Our DFT code, r²SCAN+U single point with Bader charges (36 atoms, 240 k-points, spin-polarised): 4.7 min on 16 vCPUs (AMD EPYC)."]}}